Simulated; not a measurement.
{"formula": "MnNi2Rh", "space_group": "I-4m2", "property": "Bader charges", "method": {"name": "r²SCAN, with Bader's analysis of the density", "program": "our DFT code", "known_error": "In our tests on over 100 crystals, our DFT code's and VASP's mean charges of an element differed by 0.01 e in the median, and by about 0.3 e at most, in perchlorates, where our DFT code's match a calculation with all the electrons."}, "notes": ["Sites are numbered by element in the order of the structure's list, and are given only where an element's atoms differ by 0.05 e or more.", "A Bader charge is not an oxidation state: in a salt it's usually smaller, and in an alloy it also counts how the atoms share the space.", "Our own script averages the atoms' charges, and gives any maximum of the density on a bond between two like atoms of a non-metal or metalloid to those atoms.", "Electrons between the atoms, as in an electride, count as an atom's unless the density has a maximum there.", "The remaining notes are on the crystal's structure and ground state.", "r²SCAN can give a metal moments that are too large, or that the real one lacks, and can choose the wrong order."], "structure": {"cell": {"a": 3.632, "c": 7.316}, "sites": [["Mn", "2a", 0, 0, 0], ["Ni", "2b", 0, 0, 0.5], ["Ni", "2c", 0, 0.5, 0.25], ["Rh", "2d", 0, 0.5, 0.75]], "relaxed_in": "r²SCAN", "starting_structure": "a calculated one from the Alexandria database"}, "values": {"mean_charges_e": {"Mn": 0.77, "Ni": -0.09, "Rh": -0.59}, "charges_of_unlike_sites_e": {"Ni1": -0.05, "Ni2": -0.13}, "mean_basin_volumes_Å3": {"Mn": 10.0, "Ni": 11.3, "Rh": 15.6}}, "ground_state": {"method": "r²SCAN", "program": "our DFT code", "energy_above_hull_meV_per_atom": 59, "magnetic_order": "antiferromagnetic"}, "run_times": {"this_property": ["Our DFT code, r²SCAN single point with Bader charges (8 atoms, 968 k-points, spin-polarised): 3.9 min on 4 vCPUs (Intel Xeon)."]}}